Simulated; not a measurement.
{"formula": "NiCuGa2", "space_group": "Pnma", "property": "relaxed structure and formation energy", "method": {"name": "r²SCAN", "program": "dft", "known_error": "On alloys and other crystals with few anions or none in our tests, it missed measured formation enthalpies by 0.05 eV per atom and volumes by 1.5% on average. Its competing phases and elements may have used any of our builds. Put on one zero, their energies agreed within 0.13 meV per atom in nine of ten, but about one magnetic run in fifty ended in another state."}, "notes": ["A learned potential took the relaxation's first steps, and DFT finished it. No distortion of lower symmetry was looked for, except any that an order of spins or orbitals brings, so the crystal may be unstable against one.", "The hull is built from a list of measured and predicted phases of these elements, in the same method. Most of those were relaxed by a learned potential and then loosely by DFT, which in a few left the potential's cell as it was.", "In our tests the cohesive energies of 22 transition metals missed by 0.4 eV per atom on average, and a compound carries its elements' errors in proportion.", "The states at the Fermi level are averaged over about 0.1 eV.", "A label such as Ga1 counts that element's sites, in the structure's order.", "The formation energy is relative to ferromagnetic fcc Ni, fcc Cu and α-Ga.", "Our list of phases has no other structure of this formula, so none was compared."], "values": {"formation_energy_eV_per_atom": -0.205, "energy_above_hull_meV_per_atom": 106, "cohesive_energy_eV_per_atom": 3.76, "band_gap_eV": 0.0, "states_at_fermi_level_per_eV_per_atom": 0.27, "unenhanced_sommerfeld_coefficient_mJ_per_K2_per_mol_of_atoms": 0.64, "density_g_per_cm3": 8.35, "volume_Å3_per_atom": 13.02, "magnetic_order": "none", "dimensions_of_bonding": 3, "is_polar": false, "nearest_neighbours_Å": {"Cu–Ga": 2.43, "Ni–Ga": 2.47}, "neighbours": {"Ni": "7 Ga (2 at 2.47, 4 at 2.52 and 1 at 2.56 Å), 3 Cu (1 at 2.56, 1 at 2.60 and 1 at 2.82 Å) and 2 Ni at 2.95 Å [distorted anticuboctahedron]", "Cu": "6 Ga (5 at 2.43 to 2.51 and 1 at 3.16 Å), 3 Ni (1 at 2.56, 1 at 2.60 and 1 at 2.82 Å) and 2 Cu at 2.70 Å", "Ga1": "3 Cu (1 at 2.43 and 2 at 2.51 Å), 3 Ni (2 at 2.52 and 1 at 2.56 Å) and 4 Ga (2 at 2.63, 1 at 2.81 and 1 at 2.88 Å)", "Ga2": "4 Ni (2 at 2.47 and 2 at 2.52 Å), 3 Cu (2 at 2.48 and 1 at 3.16 Å) and 5 Ga at 2.78 to 3.11 Å"}, "lowest_mixture_of_other_formulas": [{"formula": "Ni2Ga3", "space_group": "P-3m1", "share_of_atoms": 0.625, "formation_energy_eV_per_atom": -0.426, "structure_is_from": "the Materials Project"}, {"formula": "Cu9Ga4", "space_group": "P-43m", "share_of_atoms": 0.283, "formation_energy_eV_per_atom": -0.118, "structure_is_from": "the Materials Project"}, {"formula": "Cu10Ga7", "space_group": "C2/m", "share_of_atoms": 0.092, "formation_energy_eV_per_atom": -0.121, "structure_is_by_analogy": true}], "energy_above_that_mixture_meV_per_atom": 106}, "structure": {"cell": {"a": 5.03, "b": 3.798, "c": 10.901}, "sites": [["Ni", "4c", 0.0118, 0.25, 0.1789], ["Cu", "4c", 0.0355, 0.25, 0.4132], ["Ga", "4c", 0.1495, 0.25, 0.9532], ["Ga", "4c", 0.1773, 0.25, 0.696]], "relaxed_in": "r²SCAN", "before_relaxation": {"source": "a calculated one from the Alexandria database", "space_group": "Pnma", "cell": {"a": 5.123, "b": 3.82, "c": 11.099}, "sites": [["Ni", "4c", 0.0084, 0.25, 0.1792], ["Cu", "4c", 0.0352, 0.25, 0.4136], ["Ga", "4c", 0.1502, 0.25, 0.9535], ["Ga", "4c", 0.1796, 0.25, 0.6953]]}}, "notes_on_the_results": {"notes": ["No lower state came from starting with parallel spins."]}, "run_times": {"relaxation_and_ground_state": ["The learned potential PET-OMat, first guess at the structure, which DFT may not use (16 atoms): 6 s on 4 vCPUs (AMD EPYC).", "r²SCAN single point, 2 runs (16 atoms): 26 s (48 k-points, spin-polarised) and 31 s (180 k-points, light settings) on 4 vCPUs (Intel Xeon).", "r²SCAN single point, 3 runs (16 atoms): from 15 s to 20 s (both of those: 180 k-points, spin-polarised, light settings) on 16 vCPUs (Intel Xeon), summing to 52 s.", "r²SCAN relaxation, 2 runs (16 atoms, 6 steps): 13 s (180 k-points) and 35 s (420 k-points) on 16 vCPUs (Intel Xeon).", "r²SCAN single point with band energies (16 atoms, 216 k-points, bands at 210 k-points): 44 s on 16 vCPUs (Intel Xeon).", "Together these used 43 vCPU-minutes."]}}